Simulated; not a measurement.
{"step": "CH3CH(CH3)OH* → CH3C(CH3)OH* + H*", "covered_by": "Cl*, 8 in the cell, or 7.8 a nm²", "face": "Ir(111)", "about": "Part of a network of reactions for the thermal atomic layer deposition of Ir on itself. The slab was cut from the crystal at rev-vdW-DF2's lattice (a = 3.859 Å), and is 11.1 Å thick, with its lowest 67% of atoms held. In rev-vdW-DF2's tests of this slab with Cl, CO and an adatom, a finer k-mesh than the energies' moved an energy of adsorption by up to 0.02 eV (1.0%), a wider cell (where the site was the same) by 0.05 eV (2.3%), and more held layers by 0.06 eV (2.9%), where the percentages are of those energies' mean size.", "method": "Plane-wave PAW DFT in our DFT code. rev-vdW-DF2 made the structures and vibrations, from starts that learned potentials proposed, and r²SCAN+rVV10, optB88-vdW and RPBE are single points on those structures. optB88-vdW is close kin to rev-vdW-DF2, so their agreement shows little. RPBE has no dispersion, so it binds large fragments too weakly, to the slab and to each other. A star marks what is adsorbed. Energies are electronic, with no zero-point energy unless they say so. PET-MAD ran with D3 dispersion. The slab is Ir96, with its lowest 64 atoms held, in a cell of 1.03 nm² by 30 Å, with a dipole correction. Its k-mesh is 2×2 shifted for structures and 3×3 shifted for energies, which are extrapolated from a Gaussian smearing of 0.2 eV. Each energy had a search for lower electronic states. rev-vdW-DF2's also tested for a magnet, and the other methods have spin only where it found one. In a bond or a structure the slab's atoms are marked (s) and the layer's (l), and z is from the slab's highest atom under the layer alone. Atoms count as bonded within 1.22 times the sum of their covalent radii plus 0.1 Å, and hollows of different stacking aren't told apart. Wavenumbers are with the slab held still, so by the reduced mass the stretch of a bond to one of its atoms is too low, by up to about half where that atom is much the lighter. The layer is held still too, so the stretch of a heavy atom's bond to one of its light atoms can be several times too low. The layer's copies are spectators, and whatever the equation names is added to them. Every structure has that same count, which stay whole on the slab but are arranged anew, and its energy is taken against the layer alone, as its own search arranged it, which needn't be the lowest way. What is added can squeeze the spectators into the rest of a small cell, which can cost more than on a wide face at this coverage. Only a metal atom that is added, bare or in a complex, may bond to spectators, and not if one of its ligands is their like. Any other bond to one counts as another species, and so as another step. Whether such a layer would form, or last at a process's temperature, isn't tested here. Each reactant and product is at its lowest found, in a cell of its own with the whole layer.", "the_layer_alone_in_rev-vdW-DF2": {"copies_by_their_bonds": {"Cl to 1 Ir": 4, "Cl to 3 Ir": 4}}, "search": "The learned potential PET-MAD began 18 scans and 40 guesses with the bonds half made, tried tops in 64 further arrangements of the spectators, and refined the lowest. DFT tried 3 of its lowest paths, and a lower one may exist. Moves between sites, of the spectators too, are taken to be faster than the step.", "known_errors": ["Against 15 barriers of small molecules on Ru, Rh, Ir and NiAl, derived from measurements (three are those of functionals that match molecular beams, one of them RPBE), the mean absolute error was 0.41 eV (46% of the mean size) in rev-vdW-DF2, 0.50 (55%) in r²SCAN+rVV10, 0.35 (39%) in optB88-vdW and 0.16 (18%) in RPBE. On average rev-vdW-DF2 put the 7 from the gas 0.56 eV (77%) too low, the 5 splittings on the surface 0.29 eV (31%) too low and the 3 recombinations 0.28 eV (22%) too high. In rev-vdW-DF2, 29 differences between them of over 0.2 eV (0.87 on average) were 58% off, and 86% had the right sign. So rev-vdW-DF2 missed our pass mark (0.2 eV and 25%, with differences under 50% off and 85% right in sign). RPBE met it. Trends between faces are barely tested. No measured case had a halogen, a precursor or a large ligand, or was on Mo or a silicide.", "That check is of clean faces. Among spectators only two values were checked, water's binding among O on Ru and CO's barrier to burning among O on Rh (with 0.44 of a layer, against the measured 0.5), and the mean absolute error was 0.18 eV (20% of the mean size) in rev-vdW-DF2, 0.33 (37%) in r²SCAN+rVV10, 0.18 (21%) in optB88-vdW and 0.27 (30%) in RPBE. These are too few for a pass.", "A lower arrangement may exist. A fragment that is no step's reactant has seldom had such a start.", "Of 161 random states and tops on covered faces, a search twice as long from another seed found one lower by over 0.1 eV for 29 (18%), by 1.12 eV at most, and only a higher one for 25. It found one for 1 of the 2 that had none.", "In 14 random cases with no spin in the narrower cells, VASP's r²SCAN+rVV10 gave the saddles' heights over their two ends within 0.008 eV of this program's on average (1.0% of their mean size), and 0.04 eV at worst."], "outcome": "The top is a saddle that was converged on DFT's forces, with a negative curvature along its mode. DFT relaxations from its two sides gave the structures before and after it. Those could stop at 0.05 eV/Å, so either may be a shelf and no true minimum.", "top_above_the_reactants_eV": {"covered": {"rev-vdW-DF2": 0.69, "r²SCAN+rVV10": 0.78, "optB88-vdW": 0.74, "RPBE": 0.82, "range": "0.13 eV, 17% of their mean size (0.09 eV without RPBE)"}, "clean": {"rev-vdW-DF2": 0.8, "r²SCAN+rVV10": 0.85, "optB88-vdW": 0.86, "RPBE": 0.94}}, "top_above_the_free_molecule_eV": {"covered": {"rev-vdW-DF2": 0.18, "r²SCAN+rVV10": 0.06, "optB88-vdW": 0.08, "RPBE": 1.63, "range": "1.57 eV, 322% of their mean size (0.12 eV without RPBE)", "signs": "agree"}, "clean": {"rev-vdW-DF2": -0.06, "r²SCAN+rVV10": -0.24, "optB88-vdW": -0.05, "RPBE": 0.97}}, "rates": {"about": "By transition-state theory, at kT/h over the highest in free energy of the top and the two sides, with no tunnelling, diffusion or count of equivalent paths. Where two fragments meet, a constant is per site, and is to be multiplied by both coverages. The adsorbate's atoms vibrate harmonically on a rigid slab, with imaginary modes and those under 50 cm⁻¹ raised to that, which understates the entropy of what is loosely bound. They leave out the layer's own vibrations and the entropy of its arrangements. The products apart have no energy here, so no rise to them is counted.", "°C": [200, 300, 400], "forward": {"rev-vdW-DF2_zero_point_change_to_the_top_eV": -0.17, "rev-vdW-DF2_prefactor_over_the_top_at_300_°C_per_s": "6.3e+12", "log10_rate_constant_per_s": {"rev-vdW-DF2": [7.2, 8.2, 9.0], "r²SCAN+rVV10": [6.2, 7.4, 8.3], "optB88-vdW": [6.6, 7.8, 8.6], "RPBE": [5.7, 7.0, 7.9], "range": [1.5, 1.2, 1.1], "range_without_RPBE": [1.0, 0.8, 0.7]}}, "from_the_gas": {"about": "Of an ideal gas that is trapped at every collision, and then either leaves or takes this step, on 15 sites a nm². It assumes a free way to where the path begins, which may be a ready hole in the layer, so the real chance may be orders of magnitude lower.", "collisions_per_site_and_s_at_10_Pa": [10000.0, 9500.0, 8700.0], "log10_chance_per_collision_if_the_way_in_is_free": {"rev-vdW-DF2": [-5.9, -5.7, -5.4], "r²SCAN+rVV10": [-4.6, -4.6, -4.5], "optB88-vdW": [-4.9, -4.8, -4.7], "RPBE": [-21.3, -18.4, -16.2], "range": [16.7, 13.8, 11.7], "range_without_RPBE": [1.3, 1.1, 0.9]}}}, "in_rev-vdW-DF2": {"apart": {"CH3CH(CH3)OH*": "O to 1 Ir", "H*": "H to 1 Ir"}, "along_the_path": {"before": {"eV_against_the_top_on_the_structures_mesh": -0.16, "parting_C5–H6_Å": 1.18, "bonded": "no bond to the slab"}, "top": {"eV_against_the_top_on_the_structures_mesh": 0.0, "parting_C5–H6_Å": 1.66, "bonded": "H to 1 Ir"}, "after": {"eV_against_the_top_on_the_structures_mesh": -0.14, "parting_C5–H6_Å": 2.55, "bonded": "H to 1 Ir"}}, "at_the_top": {"bonds_to_the_slab_Å": {"H6–Ir(s)": [1.7]}, "own_bonds_Å": {"C1–C5": 1.49, "C5–C7": 1.49, "C5–O11": 1.32}, "bader_charge_e": 0.43, "bader_charges_e": {"C1": 0.01, "C5": 0.66, "C7": 0.02, "O11": -1.09}, "work_function_eV": {"the_layer_alone": 6.01, "with_it": 5.04}, "wavenumbers_cm-1": "286i 107 124 142 156 165 182 198 211 400 476 693 705 752 794 892 945 962 1017 1119 1298 1331 1348 1360 1406 1417 1426 1448 1516 2916 2925 3021 3023 3071 3081 3191", "to_the_nearest_spectators_Å": ["H12–Cl(l) 2.09", "H10–Cl(l) 2.48", "H9–Cl(l) 2.75"], "structure_Å": "C1 0.00 0.00 3.71; H2 -1.09 -0.02 3.58; H3 0.23 0.13 4.78; H4 0.42 0.86 3.16; C5 0.61 -1.31 3.31; H6 0.12 -1.29 1.72; C7 -0.02 -2.58 3.74; H8 0.21 -2.71 4.82; H9 0.39 -3.45 3.21; H10 -1.11 -2.55 3.62; O11 1.92 -1.39 3.21; H12 2.34 -0.52 2.98; Ir(s) 0.01 -1.24 0.02; Cl(l) 2.75 1.30 2.03; Cl(l) -2.82 -1.30 2.32; Cl(l) -0.02 -6.02 2.33"}}, "notes": ["In RPBE the reactant lies above the free molecule at this structure, so barriers and rates from that state mean little there."], "doubts": ["The barrier to getting through the layer from the gas has no estimate here, and may be what limits this step.", "Some of these results are doubtful; see the notes after them."], "notes_on_the_results": {"doubts": ["Past the top one product has yet to bond to the surface. DFT didn't follow the rest of the way, so the barrier may be too low."]}, "run_times": ["a search for a fragment's layers with the learned potential PET-MAD (112 atoms): 2,053 s on 16 vCPUs (AMD EPYC).", "anneals by molecular dynamics, and relaxations with a learned potential, and not DFT (104 atoms): 101 s on one shared H100.", "relaxations with a learned potential, and not DFT (104 atoms): 1 s on one shared H100.", "rev-vdW-DF2 relaxation of a slab in our DFT code, 5 runs (104 atoms): 65 to 151 s each on 16 vCPUs (AMD EPYC).", "rev-vdW-DF2 single point on a slab in our DFT code, with a search for lower electronic states, 4 runs (104 to 116 atoms): 75 to 821 s each on 16 vCPUs (AMD EPYC, Intel Xeon).", "a search for a fragment's poses with the learned potential PET-MAD (108 atoms): 868 s on 16 vCPUs (AMD EPYC).", "a search for a step's saddles with the learned potential PET-MAD, 2 runs (108 to 116 atoms): 1,651 to 2,056 s each on 16 vCPUs (AMD EPYC).", "a search for a fragment's poses among spectators with the learned potential PET-MAD (116 atoms): 446 s on 16 vCPUs (AMD EPYC).", "rev-vdW-DF2 search for a saddle and its ends in our DFT code, with the learned potential PET-MAD choosing the steps (116 atoms): 1,087 s on 16 vCPUs (AMD EPYC).", "r²SCAN+rVV10 single point on a slab in our DFT code, with a search for lower electronic states, 2 runs (104 to 116 atoms): 359 to 377 s each on 16 vCPUs (AMD EPYC).", "optB88-vdW single point on a slab in our DFT code, with a search for lower electronic states, 2 runs (104 to 116 atoms): 87 to 101 s each on 16 vCPUs (AMD EPYC).", "RPBE single point on a slab in our DFT code, with a search for lower electronic states, 2 runs (104 to 116 atoms): 64 to 125 s each on 16 vCPUs (AMD EPYC, Intel Xeon).", "rev-vdW-DF2 force constants of an adsorbate by finite differences in our DFT code, 2 runs (116 atoms): 1,116 to 1,178 s each on 16 vCPUs (AMD EPYC)."]}